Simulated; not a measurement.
{"material": "amorphous AlN on Ga₂AsP", "family": "amorphous insulators on silicon, germanium and other cubic channels", "design": {"channel": "Ga2AsP", "host": "Al", "guest": null, "share": 0.2, "nitrogen": 1}, "what": "one periodic stack of partly crystallised AlN and Ga₂AsP(001), with two interfaces", "formula": "Al89Ga48As20N97P20", "method": "A stack is periodic, with two abrupt interfaces on Ga₂AsP(001), and has no native oxide, interlayer, hydrogen or fixed charge. Both of the channel's faces end in Ga. The insulator has just enough extra anions to take the electrons of the faces' cut bonds. The channel is an unstrained, ordered cell of eight atoms, and not a random alloy. The insulator was melted and quenched between the faces by the learned potential PET-MAD, with every mass set to 25 u, under restraints that keep the channel whole, its back bonds free of anions, the anions apart and the film unpolarised. Then r²SCAN relaxed it for up to about eight steps at one k-point, with the channel's inner planes held, and lined up the two sides by the potentials at their atoms. The insulator's edges are medians over 6 cells of the glass alone, which PET-MAD quenched and r²SCAN relaxed. They are from PBE0 with 1/ε∞ of exact exchange, in one snapshot of PET-MAD's zero-point and 300 K vibrations. The channel's edges are HSE06's at r²SCAN's lattice, with the valence edge raised as spin–orbit coupling raises r²SCAN's. The code is our DFT code, but for the channel's lattice and spin–orbit shift and the glass's ε∞, which are VASP's.", "check_against_measurements": {"summary": "This method failed its check, against internal photoemission from one group on 12 channels and photoemission from seven groups on silicon. Between channels, a change in the insulator's conduction edge over the channel's valence edge was 0.68 eV off (root mean square), where 0.5 was allowed and predicting no change gives 0.70. A change of insulator was 0.69 eV off for electrons, against 0.64, and 0.87 for holes, against 0.92. Without silica, both were about twice as far off as predicting no change. Against internal photoemission, the conduction edges of insulators other than silica lay 0.5 eV too low on silicon, on average, and 0.5 eV too high on germanium. Barriers for holes were 0.7 eV too high on average, and Al₂O₃'s and HfO₂'s on silicon 0.9 to 2.3 eV too high. Nine of the alloy channels weren't compared, SiGe among them. The channel's gap, which the barrier for electrons subtracts, is unchecked, as are the density, the permittivity and the bonds.", "properties": {}}, "caveats": ["The potential feels no long-range field, and it sets where the ions near the interface end up, and so the interface's dipole. Melting eight pairs again in r²SCAN moved their mean barriers by up to 0.7 eV, and the standard errors leave that out.", "A stack has a gap if r²SCAN gives it over 0.3 eV at its one k-point. The others are averaged in, and the mean is unsound if they are the majority.", "By our own rule, a cell is partly crystallised if its cations' strongest Bragg peak is over half a perfect crystal's. Glassy ones have 0.15 to 0.4 of it, and some lie between.", "The hybrid's gaps of these glasses can miss those of real films by about 2 eV either way. Silica's is 9.9 eV against a measured 8.9 (Afanas'ev and Stesmans, 2000)."], "this_stack": {"electron_barrier_ev": 1.312, "hole_barrier_ev": 0.512, "r2scan_gap_at_one_k_point_ev": 0.69}, "mean_of_all_stacks": {"electron_barrier_ev": 0.539, "hole_barrier_ev": 1.284, "percent_with_a_gap": 90.0}, "partly_crystallised": true, "strongest_bragg_peak_of_the_cations": 0.527, "mean_atom_of_the_channel_faces": {"bonds_to_insulator_anions": 1.375, "bonds_to_insulator_cations": 0.25, "bonds_along_the_face": 0.0, "share_with_under_four_bonds": 0.625}, "largest_force_left_ev_angstrom": 0.039, "quench_ps": 13.8, "structure_from_learned_potential": {"lattice_angstrom": [[11.115, 0.0, 0.0], [0.0, 11.115, 0.0], [0.0, 0.0, 34.132]], "sites_fractional": [["Ga", 0.9988, 0.9991, 0.406], ["Ga", 0.2581, 0.2718, 0.4065], ["Ga", 0.9462, 0.4559, 0.4083], ["Ga", 0.2475, 0.762, 0.4094], ["Ga", 0.5315, 0.0518, 0.4117], ["Ga", 0.7405, 0.2826, 0.4094], ["Ga", 0.5136, 0.5023, 0.4076], ["Ga", 0.7428, 0.7702, 0.4067], ["P", 0.1144, 0.3799, 0.3699], ["As", 0.3739, 0.1293, 0.3675], ["P", 0.1274, 0.8781, 0.366], ["As", 0.3789, 0.6335, 0.3706], ["P", 0.6264, 0.3888, 0.3621], ["As", 0.8718, 0.1351, 0.3697], ["P", 0.6236, 0.8936, 0.3672], ["As", 0.8762, 0.6326, 0.3709], ["Ga", 0.0039, 0.2482, 0.3263], ["Ga", 0.2492, 0.0036, 0.3254], ["Ga", 0.0064, 0.7503, 0.3258], ["Ga", 0.2451, 0.5039, 0.3275], ["Ga", 0.5053, 0.2517, 0.3254], ["Ga", 0.751, 0.0066, 0.3258], ["Ga", 0.5083, 0.757, 0.3265], ["Ga", 0.7505, 0.51, 0.3246], ["P", 0.125, 0.125, 0.2849], ["As", 0.375, 0.375, 0.2849], ["P", 0.125, 0.625, 0.2849], ["As", 0.375, 0.875, 0.2849], ["P", 0.625, 0.125, 0.2849], ["As", 0.875, 0.375, 0.2849], ["P", 0.625, 0.625, 0.2849], ["As", 0.875, 0.875, 0.2849], ["Ga", 0.0044, 0.0, 0.2442], ["Ga", 0.2456, 0.25, 0.2442], ["Ga", 0.0044, 0.5, 0.2442], ["Ga", 0.2456, 0.75, 0.2442], ["Ga", 0.5044, 0.0, 0.2442], ["Ga", 0.7456, 0.25, 0.2442], ["Ga", 0.5044, 0.5, 0.2442], ["Ga", 0.7456, 0.75, 0.2442], ["P", 0.125, 0.375, 0.2035], ["As", 0.375, 0.125, 0.2035], ["P", 0.125, 0.875, 0.2035], ["As", 0.375, 0.625, 0.2035], ["P", 0.625, 0.375, 0.2035], ["As", 0.875, 0.125, 0.2035], ["P", 0.625, 0.875, 0.2035], ["As", 0.875, 0.625, 0.2035], ["Ga", 0.0044, 0.25, 0.1628], ["Ga", 0.2456, 0.0, 0.1628], ["Ga", 0.0044, 0.75, 0.1628], ["Ga", 0.2456, 0.5, 0.1628], ["Ga", 0.5044, 0.25, 0.1628], ["Ga", 0.7456, 0.0, 0.1628], ["Ga", 0.5044, 0.75, 0.1628], ["Ga", 0.7456, 0.5, 0.1628], ["P", 0.125, 0.125, 0.1221], ["As", 0.375, 0.375, 0.1221], ["P", 0.125, 0.625, 0.1221], ["As", 0.375, 0.875, 0.1221], ["P", 0.625, 0.125, 0.1221], ["As", 0.875, 0.375, 0.1221], ["P", 0.625, 0.625, 0.1221], ["As", 0.875, 0.875, 0.1221], ["Ga", 0.0039, 0.0028, 0.0813], ["Ga", 0.2454, 0.2532, 0.0807], ["Ga", 0.0068, 0.5006, 0.0816], ["Ga", 0.244, 0.7532, 0.0808], ["Ga", 0.5021, 0.0051, 0.0798], ["Ga", 0.7443, 0.2538, 0.0816], ["Ga", 0.5026, 0.5045, 0.08], ["Ga", 0.7435, 0.7523, 0.0817], ["P", 0.1306, 0.3857, 0.038], ["As", 0.3772, 0.1369, 0.0389], ["P", 0.1232, 0.8849, 0.0374], ["As", 0.3776, 0.638, 0.0409], ["P", 0.6306, 0.3781, 0.0388], ["As", 0.8775, 0.1317, 0.0398], ["P", 0.6298, 0.8769, 0.0381], ["As", 0.8795, 0.6319, 0.0414], ["Ga", 0.0086, 0.2576, 0.0001], ["Ga", 0.2618, 0.9967, 0.9972], ["Ga", 0.0022, 0.7589, 0.9988], ["Ga", 0.2756, 0.4994, 0.9964], ["Ga", 0.4873, 0.2823, 0.9953], ["Ga", 0.7496, 0.0044, 0.9996], ["Ga", 0.4882, 0.7775, 0.9963], ["Ga", 0.7547, 0.5053, 0.0009], ["Al", 0.7957, 0.4933, 0.5566], ["Al", 0.7136, 0.7385, 0.7686], ["Al", 0.6885, 0.1857, 0.9338], ["N", 0.4726, 0.9888, 0.7237], ["Al", 0.5433, 0.8227, 0.6376], ["N", 0.9938, 0.7266, 0.9475], ["N", 0.2249, 0.3301, 0.543], ["N", 0.2981, 0.8429, 0.5469], ["Al", 0.9635, 0.815, 0.7245], ["Al", 0.2088, 0.7337, 0.8558], ["N", 0.5308, 0.9886, 0.4633], ["N", 0.289, 0.0776, 0.59], ["N", 0.2824, 0.31, 0.8123], ["N", 0.4801, 0.725, 0.5021], ["N", 0.9555, 0.4665, 0.5356], ["N", 0.727, 0.5766, 0.5954], ["N", 0.2196, 0.5616, 0.7691], ["Al", 0.7137, 0.7431, 0.5895], ["Al", 0.7258, 0.9893, 0.545], ["Al", 0.5627, 0.5647, 0.5007], ["N", 0.7856, 0.5205, 0.9495], ["N", 0.9732, 0.9879, 0.7231], ["N", 0.969, 0.491, 0.7242], ["Al", 0.8244, 0.4138, 0.4949], ["Al", 0.5423, 0.0675, 0.679], ["Al", 0.0663, 0.8235, 0.4724], ["Al", 0.3129, 0.4671, 0.5418], ["N", 0.7148, 0.7745, 0.4582], ["Al", 0.2901, 0.9885, 0.8122], ["Al", 0.7908, 0.4854, 0.8147], ["Al", 0.031, 0.0581, 0.8587], ["Al", 0.2159, 0.2221, 0.4953], ["N", 0.2842, 0.3163, 0.7241], ["Al", 0.4644, 0.3152, 0.7255], ["Al", 0.9293, 0.5832, 0.9343], ["N", 0.2841, 0.8107, 0.8131], ["Al", 0.1945, 0.2203, 0.9364], ["Al", 0.0405, 0.0648, 0.678], ["Al", 0.4406, 0.0425, 0.9461], ["N", 0.4675, 0.4839, 0.8134], ["Al", 0.0436, 0.8131, 0.6333], ["N", 0.2242, 0.0659, 0.6783], ["Al", 0.9609, 0.309, 0.8135], ["N", 0.0421, 0.7345, 0.5828], ["Al", 0.9708, 0.3176, 0.6321], ["N", 0.7191, 0.0606, 0.7691], ["Al", 0.9708, 0.0731, 0.5877], ["Al", 0.2938, 0.7282, 0.6759], ["Al", 0.4605, 0.3074, 0.8137], ["N", 0.2687, 0.5817, 0.9447], ["Al", 0.0412, 0.5624, 0.7683], ["N", 0.4676, 0.9862, 0.8122], ["N", 0.0358, 0.24, 0.7684], ["Al", 0.7126, 0.2379, 0.7679], ["N", 0.5359, 0.7382, 0.7681], ["N", 0.4846, 0.4781, 0.5454], ["N", 0.527, 0.2304, 0.8585], ["Al", 0.3152, 0.7504, 0.941], ["N", 0.2855, 0.8149, 0.7243], ["N", 0.4754, 0.2246, 0.6789], ["N", 0.5317, 0.7249, 0.8555], ["N", 0.5379, 0.4736, 0.6361], ["N", 0.9765, 0.9739, 0.6346], ["N", 0.0058, 0.9655, 0.4569], ["Al", 0.0407, 0.0617, 0.7679], ["Al", 0.9569, 0.3141, 0.9045], ["Al", 0.2187, 0.2328, 0.5892], ["Al", 0.796, 0.9816, 0.6359], ["N", 0.2728, 0.3191, 0.9011], ["N", 0.2838, 0.0763, 0.5047], ["N", 0.7461, 0.0449, 0.9492], ["N", 0.4734, 0.9783, 0.6364], ["Al", 0.7044, 0.4599, 0.9062], ["Al", 0.291, 0.4868, 0.8139], ["N", 0.5482, 0.2297, 0.592], ["N", 0.9664, 0.9906, 0.8116], ["Al", 0.4737, 0.3186, 0.6326], ["N", 0.7357, 0.5634, 0.5086], ["Al", 0.7161, 0.4753, 0.6385], ["Al", 0.2934, 0.4906, 0.7252], ["Al", 0.3038, 0.7283, 0.5057], ["N", 0.9632, 0.9657, 0.897], ["Al", 0.7141, 0.7307, 0.8574], ["N", 0.04, 0.2546, 0.9484], ["N", 0.4709, 0.4894, 0.7248], ["N", 0.4838, 0.7055, 0.9438], ["Al", 0.96, 0.0761, 0.4976], ["Al", 0.7909, 0.4899, 0.7261], ["Al", 0.5418, 0.5614, 0.7697], ["N", 0.9727, 0.2211, 0.6786], ["N", 0.7907, 0.3236, 0.6323], ["N", 0.5242, 0.1984, 0.9457], ["Al", 0.4439, 0.0649, 0.5052], ["N", 0.2257, 0.6093, 0.5406], ["N", 0.2693, 0.0791, 0.9455], ["Al", 0.7962, 0.2257, 0.6785], ["Al", 0.0359, 0.5689, 0.6794], ["N", 0.7845, 0.8241, 0.5474], ["N", 0.0282, 0.2376, 0.8592], ["Al", 0.2987, 0.2215, 0.6782], ["Al", 0.2907, 0.9876, 0.7236], ["N", 0.7837, 0.3084, 0.8133], ["N", 0.5291, 0.4611, 0.9032], ["N", 0.2192, 0.0622, 0.7676], ["Al", 0.5636, 0.3182, 0.544], ["N", 0.0441, 0.4624, 0.6383], ["Al", 0.7896, 0.9861, 0.8146], ["N", 0.7153, 0.0594, 0.8595], ["Al", 0.4828, 0.3015, 0.4608], ["N", 0.2162, 0.5608, 0.8566], ["Al", 0.9616, 0.813, 0.8138], ["Al", 0.5487, 0.565, 0.5899], ["Al", 0.5417, 0.0603, 0.7686], ["Al", 0.5381, 0.0531, 0.8581], ["Al", 0.2003, 0.4837, 0.9055], ["N", 0.5394, 0.9819, 0.547], ["N", 0.9721, 0.727, 0.6755], ["Al", 0.8025, 0.7167, 0.5007], ["N", 0.7145, 0.8207, 0.9015], ["N", 0.6097, 0.1992, 0.4307], ["Al", 0.2795, 0.9782, 0.8982], ["N", 0.722, 0.8266, 0.6376], ["Al", 0.4621, 0.8152, 0.7254], ["N", 0.7247, 0.069, 0.6792], ["Al", 0.2934, 0.9782, 0.6347], ["N", 0.2196, 0.8229, 0.9032], ["N", 0.9756, 0.7277, 0.5041], ["Al", 0.444, 0.54, 0.9422], ["N", 0.2935, 0.3196, 0.6314], ["Al", 0.7917, 0.988, 0.7247], ["Al", 0.6532, 0.1221, 0.4785], ["N", 0.7875, 0.8147, 0.7255], ["N", 0.7208, 0.5727, 0.6836], ["Al", 0.2187, 0.9959, 0.5448], ["N", 0.0334, 0.732, 0.8561], ["N", 0.7719, 0.2985, 0.9032], ["Al", 0.4692, 0.8269, 0.5507], ["N", 0.7346, 0.3399, 0.5438], ["N", 0.4596, 0.9659, 0.8986], ["Al", 0.2115, 0.2392, 0.7672], ["Al", 0.5503, 0.8097, 0.9041], ["Al", 0.2115, 0.7468, 0.5809], ["Al", 0.5703, 0.8337, 0.4732], ["N", 0.0337, 0.9858, 0.5441], ["N", 0.2131, 0.0633, 0.8563], ["N", 0.3789, 0.893, 0.9762], ["N", 0.215, 0.762, 0.4609], ["N", 0.7885, 0.07, 0.5019], ["Al", 0.5432, 0.5562, 0.8567], ["N", 0.2267, 0.5719, 0.6811], ["N", 0.5256, 0.4648, 0.4585], ["Al", 0.039, 0.8224, 0.9046], ["Al", 0.4552, 0.3063, 0.9039], ["N", 0.2248, 0.8155, 0.6334], ["Al", 0.0475, 0.6106, 0.54], ["N", 0.0365, 0.7394, 0.7679], ["Al", 0.4617, 0.808, 0.8139], ["N", 0.0453, 0.2196, 0.498], ["N", 0.7216, 0.5535, 0.8594], ["N", 0.8423, 0.3807, 0.4416], ["N", 0.5279, 0.2137, 0.5041], ["N", 0.7184, 0.5606, 0.7707], ["Al", 0.0395, 0.5623, 0.8545], ["N", 0.7866, 0.8078, 0.8135], ["N", 0.7845, 0.3162, 0.7252], ["Al", 0.203, 0.4519, 0.644], ["Al", 0.7915, 0.7293, 0.6775], ["Al", 0.9639, 0.3156, 0.7248], ["Al", 0.2062, 0.2377, 0.8552], ["N", 0.4731, 0.7278, 0.6773], ["Al", 0.9579, 0.8352, 0.5485], ["Al", 0.0466, 0.3204, 0.5408], ["N", 0.3152, 0.2915, 0.4548], ["N", 0.0179, 0.4802, 0.903], ["N", 0.0404, 0.2295, 0.5903], ["Al", 0.7291, 0.2332, 0.5891], ["N", 0.5357, 0.2386, 0.7687], ["N", 0.5365, 0.7345, 0.5898], ["Al", 0.7966, 0.9616, 0.9037], ["Al", 0.2125, 0.7393, 0.7676], ["N", 0.9667, 0.486, 0.8123], ["Al", 0.7088, 0.2299, 0.8554], ["Al", 0.4717, 0.0742, 0.5895], ["N", 0.4108, 0.4172, 0.9778], ["Al", 0.5405, 0.5707, 0.6819], ["N", 0.7919, 0.0747, 0.5892]]}, "structure_after_r2scan": {"lattice_angstrom": [[11.115, 0.0, 0.0], [0.0, 11.115, 0.0], [0.0, 0.0, 34.132]], "sites_fractional": [["Ga", 0.9952, 0.9843, 0.4061], ["Ga", 0.2494, 0.261, 0.4067], ["Ga", 0.9427, 0.4439, 0.4087], ["Ga", 0.2417, 0.7522, 0.4102], ["Ga", 0.527, 0.0338, 0.4105], ["Ga", 0.7343, 0.2679, 0.41], ["Ga", 0.511, 0.4889, 0.4081], ["Ga", 0.7417, 0.7631, 0.408], ["P", 0.1117, 0.3742, 0.3696], ["As", 0.3728, 0.1254, 0.367], ["P", 0.1279, 0.8728, 0.3658], ["As", 0.3802, 0.6289, 0.3717], ["P", 0.6261, 0.3806, 0.3622], ["As", 0.872, 0.128, 0.3706], ["P", 0.6256, 0.8867, 0.3668], ["As", 0.8759, 0.627, 0.3718], ["Ga", 0.0008, 0.2439, 0.3265], ["Ga", 0.2474, 0.0015, 0.3254], ["Ga", 0.0042, 0.7469, 0.3263], ["Ga", 0.2444, 0.502, 0.3281], ["Ga", 0.5032, 0.2485, 0.3253], ["Ga", 0.7503, 0.0046, 0.326], ["Ga", 0.5068, 0.7538, 0.3269], ["Ga", 0.7483, 0.5072, 0.3253], ["P", 0.125, 0.125, 0.2849], ["As", 0.375, 0.375, 0.2849], ["P", 0.125, 0.625, 0.2849], ["As", 0.375, 0.875, 0.2849], ["P", 0.625, 0.125, 0.2849], ["As", 0.875, 0.375, 0.2849], ["P", 0.625, 0.625, 0.2849], ["As", 0.875, 0.875, 0.2849], ["Ga", 0.0044, 0.0, 0.2442], ["Ga", 0.2456, 0.25, 0.2442], ["Ga", 0.0044, 0.5, 0.2442], ["Ga", 0.2456, 0.75, 0.2442], ["Ga", 0.5044, 0.0, 0.2442], ["Ga", 0.7456, 0.25, 0.2442], ["Ga", 0.5044, 0.5, 0.2442], ["Ga", 0.7456, 0.75, 0.2442], ["P", 0.125, 0.375, 0.2035], ["As", 0.375, 0.125, 0.2035], ["P", 0.125, 0.875, 0.2035], ["As", 0.375, 0.625, 0.2035], ["P", 0.625, 0.375, 0.2035], ["As", 0.875, 0.125, 0.2035], ["P", 0.625, 0.875, 0.2035], ["As", 0.875, 0.625, 0.2035], ["Ga", 0.0044, 0.25, 0.1628], ["Ga", 0.2456, 0.0, 0.1628], ["Ga", 0.0044, 0.75, 0.1628], ["Ga", 0.2456, 0.5, 0.1628], ["Ga", 0.5044, 0.25, 0.1628], ["Ga", 0.7456, 0.0, 0.1628], ["Ga", 0.5044, 0.75, 0.1628], ["Ga", 0.7456, 0.5, 0.1628], ["P", 0.125, 0.125, 0.1221], ["As", 0.375, 0.375, 0.1221], ["P", 0.125, 0.625, 0.1221], ["As", 0.375, 0.875, 0.1221], ["P", 0.625, 0.125, 0.1221], ["As", 0.875, 0.375, 0.1221], ["P", 0.625, 0.625, 0.1221], ["As", 0.875, 0.875, 0.1221], ["Ga", 0.0042, 0.0008, 0.0808], ["Ga", 0.2464, 0.2495, 0.0805], ["Ga", 0.0074, 0.4986, 0.0814], ["Ga", 0.244, 0.7509, 0.0804], ["Ga", 0.5039, 0.001, 0.0796], ["Ga", 0.7454, 0.2508, 0.0817], ["Ga", 0.5043, 0.5, 0.0798], ["Ga", 0.7449, 0.7488, 0.0817], ["P", 0.1279, 0.3786, 0.0382], ["As", 0.3716, 0.1246, 0.0387], ["P", 0.1173, 0.8747, 0.0369], ["As", 0.3731, 0.6274, 0.041], ["P", 0.6249, 0.3665, 0.039], ["As", 0.873, 0.1254, 0.0394], ["P", 0.6258, 0.8664, 0.0383], ["As", 0.8734, 0.6212, 0.0411], ["Ga", 0.0056, 0.2495, 1.0], ["Ga", 0.2576, 0.9793, 0.9966], ["Ga", 0.9966, 0.7436, 0.9983], ["Ga", 0.2718, 0.4837, 0.9964], ["Ga", 0.4829, 0.2638, 0.9947], ["Ga", 0.7475, 0.991, 0.9999], ["Ga", 0.4847, 0.7611, 0.9959], ["Ga", 0.7492, 0.4901, 0.0008], ["Al", 0.7815, 0.4617, 0.5569], ["Al", 0.7036, 0.709, 0.7681], ["Al", 0.6823, 0.1627, 0.933], ["N", 0.4615, 0.9573, 0.7232], ["Al", 0.5303, 0.7908, 0.637], ["N", 0.9893, 0.7043, 0.9475], ["N", 0.2114, 0.298, 0.543], ["N", 0.2842, 0.8119, 0.5462], ["Al", 0.952, 0.7838, 0.724], ["Al", 0.2007, 0.7075, 0.8552], ["N", 0.5194, 0.9648, 0.4613], ["N", 0.2768, 0.0457, 0.5891], ["N", 0.2749, 0.2822, 0.8113], ["N", 0.4666, 0.6971, 0.5012], ["N", 0.942, 0.4365, 0.5351], ["N", 0.7135, 0.5457, 0.5956], ["N", 0.2095, 0.5323, 0.7687], ["Al", 0.7003, 0.7119, 0.5892], ["Al", 0.7131, 0.959, 0.5446], ["Al", 0.549, 0.5366, 0.5011], ["N", 0.7812, 0.4968, 0.9493], ["N", 0.9619, 0.9568, 0.7227], ["N", 0.9579, 0.4599, 0.7239], ["Al", 0.8166, 0.3932, 0.4944], ["Al", 0.5304, 0.0355, 0.6783], ["Al", 0.0517, 0.796, 0.4728], ["Al", 0.299, 0.4355, 0.5413], ["N", 0.7005, 0.748, 0.4583], ["Al", 0.2812, 0.9603, 0.8114], ["Al", 0.7824, 0.4576, 0.8141], ["Al", 0.0238, 0.0317, 0.858], ["Al", 0.2019, 0.1924, 0.4952], ["N", 0.2737, 0.2857, 0.7233], ["Al", 0.453, 0.2839, 0.7248], ["Al", 0.9245, 0.5608, 0.9334], ["N", 0.2753, 0.783, 0.8124], ["Al", 0.1897, 0.1976, 0.9355], ["Al", 0.0285, 0.0329, 0.6773], ["Al", 0.4358, 0.0202, 0.9455], ["N", 0.4592, 0.4557, 0.8134], ["Al", 0.031, 0.7814, 0.6329], ["N", 0.2124, 0.0338, 0.6777], ["Al", 0.9532, 0.2811, 0.8128], ["N", 0.0293, 0.7036, 0.5823], ["Al", 0.9579, 0.2852, 0.6317], ["N", 0.7089, 0.0312, 0.7687], ["Al", 0.958, 0.0412, 0.587], ["Al", 0.2818, 0.6963, 0.6753], ["Al", 0.4525, 0.2794, 0.8128], ["N", 0.264, 0.5591, 0.9441], ["Al", 0.0314, 0.5327, 0.7677], ["N", 0.4587, 0.9579, 0.812], ["N", 0.0266, 0.21, 0.7679], ["Al", 0.7029, 0.2082, 0.7674], ["N", 0.526, 0.7083, 0.7677], ["N", 0.4704, 0.4473, 0.5451], ["N", 0.5212, 0.2041, 0.8578], ["Al", 0.3089, 0.7272, 0.9406], ["N", 0.2749, 0.7843, 0.7237], ["N", 0.4638, 0.1925, 0.6785], ["N", 0.524, 0.6987, 0.8554], ["N", 0.5254, 0.4415, 0.6359], ["N", 0.9636, 0.942, 0.634], ["N", 0.99, 0.9366, 0.4556], ["Al", 0.0308, 0.0318, 0.7671], ["Al", 0.9512, 0.2899, 0.9037], ["Al", 0.2055, 0.2007, 0.5891], ["Al", 0.7833, 0.9501, 0.6355], ["N", 0.268, 0.2953, 0.9002], ["N", 0.2699, 0.0453, 0.503], ["N", 0.742, 0.0234, 0.9491], ["N", 0.4607, 0.9466, 0.6356], ["Al", 0.6986, 0.4349, 0.9056], ["Al", 0.2827, 0.4592, 0.8133], ["N", 0.5359, 0.1973, 0.5915], ["N", 0.9575, 0.9623, 0.8114], ["Al", 0.4616, 0.286, 0.632], ["N", 0.7218, 0.5353, 0.509], ["Al", 0.7027, 0.443, 0.6383], ["Al", 0.2827, 0.4601, 0.7247], ["Al", 0.2904, 0.6969, 0.5054], ["N", 0.9572, 0.9421, 0.8972], ["Al", 0.7061, 0.7045, 0.8571], ["N", 0.0374, 0.2368, 0.9486], ["N", 0.4598, 0.458, 0.7247], ["N", 0.4774, 0.685, 0.9441], ["Al", 0.9456, 0.0469, 0.4974], ["Al", 0.7799, 0.4593, 0.7256], ["Al", 0.5322, 0.5316, 0.7691], ["N", 0.9605, 0.1891, 0.6782], ["N", 0.7782, 0.2918, 0.6322], ["N", 0.5181, 0.1769, 0.9455], ["Al", 0.4307, 0.037, 0.5038], ["N", 0.2122, 0.5779, 0.54], ["N", 0.2637, 0.0565, 0.9447], ["Al", 0.7845, 0.1938, 0.6782], ["Al", 0.0239, 0.5374, 0.679], ["N", 0.7714, 0.7939, 0.5474], ["N", 0.0221, 0.2116, 0.8589], ["Al", 0.2878, 0.1889, 0.6777], ["Al", 0.28, 0.9567, 0.723], ["N", 0.7761, 0.2804, 0.8125], ["N", 0.5234, 0.4366, 0.9033], ["N", 0.2092, 0.0327, 0.767], ["Al", 0.5511, 0.2878, 0.5439], ["N", 0.0322, 0.4296, 0.6381], ["Al", 0.7807, 0.9582, 0.8139], ["N", 0.7081, 0.033, 0.8591], ["Al", 0.4727, 0.2758, 0.4603], ["N", 0.2088, 0.5349, 0.8561], ["Al", 0.9526, 0.7846, 0.8132], ["Al", 0.5365, 0.5333, 0.5896], ["Al", 0.5317, 0.0302, 0.7677], ["Al", 0.5309, 0.0269, 0.857], ["Al", 0.1947, 0.4591, 0.905], ["N", 0.5258, 0.9508, 0.5453], ["N", 0.9596, 0.6953, 0.6751], ["Al", 0.7881, 0.688, 0.5011], ["N", 0.7086, 0.7944, 0.9015], ["N", 0.6049, 0.1794, 0.4306], ["Al", 0.2738, 0.954, 0.8975], ["N", 0.7088, 0.7953, 0.6372], ["Al", 0.4507, 0.7838, 0.7248], ["N", 0.7124, 0.0373, 0.6789], ["Al", 0.2811, 0.9463, 0.634], ["N", 0.2136, 0.7988, 0.9027], ["N", 0.9614, 0.6977, 0.5037], ["Al", 0.4402, 0.5183, 0.9422], ["N", 0.2815, 0.287, 0.6311], ["Al", 0.7809, 0.9573, 0.7241], ["Al", 0.6423, 0.0971, 0.4785], ["N", 0.7769, 0.7843, 0.725], ["N", 0.7083, 0.5413, 0.6833], ["Al", 0.2069, 0.9653, 0.5439], ["N", 0.0255, 0.706, 0.8561], ["N", 0.7663, 0.2743, 0.9026], ["Al", 0.4552, 0.7961, 0.5502], ["N", 0.7212, 0.3093, 0.5438], ["N", 0.4541, 0.9423, 0.8982], ["Al", 0.2019, 0.2096, 0.7664], ["Al", 0.5439, 0.7863, 0.9035], ["Al", 0.1983, 0.7159, 0.5804], ["Al", 0.5564, 0.8096, 0.4733], ["N", 0.021, 0.9542, 0.543], ["N", 0.2062, 0.0376, 0.8557], ["N", 0.3764, 0.8766, 0.9764], ["N", 0.2, 0.7338, 0.4606], ["N", 0.7751, 0.0386, 0.5012], ["Al", 0.5363, 0.5298, 0.8561], ["N", 0.2149, 0.5397, 0.6806], ["N", 0.5135, 0.4394, 0.4579], ["Al", 0.0337, 0.7993, 0.9039], ["Al", 0.4496, 0.2817, 0.9025], ["N", 0.2122, 0.7837, 0.6328], ["Al", 0.0341, 0.5803, 0.5397], ["N", 0.0266, 0.7096, 0.7676], ["Al", 0.4529, 0.7797, 0.8133], ["N", 0.0317, 0.19, 0.4969], ["N", 0.7144, 0.5276, 0.859], ["N", 0.8365, 0.3682, 0.4409], ["N", 0.5147, 0.1854, 0.5034], ["N", 0.7085, 0.5313, 0.7703], ["Al", 0.0326, 0.5361, 0.8538], ["N", 0.7773, 0.7803, 0.8129], ["N", 0.7743, 0.2857, 0.7247], ["Al", 0.1906, 0.4178, 0.6445], ["Al", 0.7793, 0.6977, 0.6769], ["Al", 0.9526, 0.2843, 0.7242], ["Al", 0.1995, 0.2116, 0.8543], ["N", 0.4607, 0.6959, 0.6768], ["Al", 0.9445, 0.8042, 0.5485], ["Al", 0.0328, 0.289, 0.5404], ["N", 0.3035, 0.2666, 0.4555], ["N", 0.0121, 0.456, 0.9027], ["N", 0.0275, 0.1971, 0.5898], ["Al", 0.7166, 0.2024, 0.5888], ["N", 0.5263, 0.2083, 0.7682], ["N", 0.5236, 0.7032, 0.5891], ["Al", 0.79, 0.9363, 0.903], ["Al", 0.2024, 0.7098, 0.7671], ["N", 0.9584, 0.4577, 0.8122], ["Al", 0.7026, 0.2037, 0.8547], ["Al", 0.4591, 0.0424, 0.5885], ["N", 0.4086, 0.4018, 0.9796], ["Al", 0.5286, 0.5391, 0.6815], ["N", 0.7794, 0.0433, 0.5887]]}, "definitions": "The barrier for holes is the channel's valence edge less the insulator's, and that for electrons is the insulator's conduction edge less the channel's. By our own rule, the glass's valence edge passes over one filled level for every 20 anions, which in oxides usually puts it 0.2 to 0.7 eV under the highest, and with nitrogen can put it further. Its conduction edge passes over up to as many empty levels that are spread over fewer than ten atoms.", "run_times": ["r²SCAN and HSE06 on the channel's crystal in our DFT code (8 atoms): 49 s on 16 vCPUs (AMD EPYC).", "melt, quench and vibrations of the glass with PET-MAD, 6 runs (142 atoms): 3,089 to 3,964 s each on 4 vCPUs (AMD EPYC).", "r²SCAN relaxation of the glass in our DFT code, 6 runs (142 atoms): 77 to 174 s each on 16 vCPUs (AMD EPYC, Intel Xeon).", "levels of the glass in our DFT code, once with HSE06 and twice with dielectric-dependent PBE0, 6 runs (142 atoms): 147 to 551 s each on 16 vCPUs (AMD EPYC, Intel Xeon).", "melt and quench of the insulator on the channel with PET-MAD, 10 runs (274 atoms): 700 to 1,284 s each on 16 vCPUs (AMD EPYC, Intel Xeon).", "r²SCAN relaxation of the stack in our DFT code, 10 runs (274 atoms): 188 to 434 s each on 16 vCPUs (AMD EPYC, Intel Xeon)."]}